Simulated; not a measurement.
{"formula": "KLiSO4", "space_group": "P31c", "property": "large polarons", "method": {"name": "r²SCAN, by Fröhlich's model and Feynman's solution of it, from the band masses, the Born charges and the vibrations at Γ", "program": "dft", "known_error": "In our tests on six simple semiconductors and halides, the electrons' coupling lay within 20% of the value that follows from measurements in five (listed by Devreese, arXiv:cond-mat/0004497) and was half of it in CuCl (whose measured phonon we took from memory), and holes, edges of d or f bands and compounds of Pb, Bi or Po weren't tested."}, "notes": ["Masses are in electron masses, at the polar phonons' energy from each band edge, and α is the Fröhlich coupling. The model leaves out short-range forces, which can trap a carrier whatever its α.", "The remaining notes are on the crystal's structure and ground state.", "The gap in r²SCAN is typically 20 to 30% too narrow, by our tests."], "caution": "Some of these results are doubtful; see the notes after them.", "values": {"electron_frohlich_coupling": 3.7, "electron_polaron_binding_meV": 192, "electron_polaron_mass_m_e": 1.4, "hole_frohlich_coupling": 9.57, "hole_polaron_binding_meV": null, "hole_polaron_mass_m_e": null, "mean_longitudinal_polar_phonon_meV": 49}, "structure": {"cell": {"a": 5.11, "c": 8.706}, "sites": [["K", "2a", 0, 0, 0], ["Li", "2b", "1/3", "2/3", 0.1872], ["S", "2b", "1/3", "2/3", 0.7984], ["O", "2b", "1/3", "2/3", 0.9685], ["O", "6c", 0.0575, 0.3945, 0.7432]], "relaxed_in": "r²SCAN", "starting_structure": "a calculated one from the Materials Project"}, "ground_state": {"method": "r²SCAN", "program": "dft", "energy_above_hull_meV_per_atom": 0, "magnetic_order": "none"}, "notes_on_the_results": {"notes": ["ε∞ is 2.19 and ε₀ is 5.16, and 1/ε∞ − 1/ε₀, as a mean over directions, is 0.263. The longitudinal polar modes that screen most lie between 20 and 149 meV. One mean stands for them only roughly.", "Electrons, at Γ: the conductivity mass is 0.61, and α uses ⟨√m⟩² = 0.61. Summed over the polar modes, α is 3.70, and with a mean phonon of 49 meV the length √(ħ/2mω) is 11.3 Å. The polaron is bound by 192 meV, and its mass is 1.4.", "Holes, at Γ: the conductivity mass is 3.9, and α uses ⟨√m⟩² = 4.1, over 2 bands. Summed over the polar modes, α is 9.57, and with a mean phonon of 49 meV the length √(ħ/2mω) is 4.4 Å. The polaron is bound by 619 meV, and its mass is 790. With the band's anisotropy, the coupling is taken to add to the polaron's mass as α = 11.23 would in a round band. The bands' mixing, which is left out, would make the polaron heavier. By direction and band, the masses run from about 2.0 to 12 or more, so one mass stands for them only roughly. The polaron's binding and mass count as no value, since so strongly coupled a carrier may well trap itself and hop, which a large polaron's model doesn't describe."]}, "run_times": {"this_property": ["r²SCAN DFPT Γ-point phonons, permittivity and Born charges with their ground state (14 atoms, 48 k-points, further k-points of its own for the field's response): 17 s on 16 vCPUs (AMD EPYC).", "r²SCAN single point with band energies (14 atoms, 48 k-points, bands at 56 k-points): 24 s on 4 vCPUs (AMD EPYC).", "Together these used 6.1 vCPU-minutes."]}}